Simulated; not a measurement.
{"formula": "K2Pd(SeO4)2", "space_group": "P-1", "property": "effective masses", "method": {"name": "r²SCAN without spin–orbit coupling or phonons, as the bare bands' conductivity masses, averaged over each edge's carriers at 300 K", "program": "The DFT code and BoltzTraP2 26.3.1"}, "notes": ["A carrier's mass is the harmonic mean over directions.", "The distance to the next band is the least at one k-point, among the states within 0.1 eV of the edge.", "Values are capped at 50 mₑ. A heavier mass is only rough, and the interpolation's noise can make it far too light.", "Coordinates of k are in the reciprocal axes of the conventional cell.", "The remaining notes are on the crystal's structure and ground state.", "In our tests on compounds of Rh, Ir, Pd, Pt or Au with oxygen or a halogen, the gap in r²SCAN was typically 30 to 50% narrower than HSE06's, which may itself be too wide."], "caution": "Some of these results are doubtful; see the notes after them.", "values": {"electron_mass_mₑ": 6.2, "electron_masses_by_direction_mₑ": {"at 2° from a": 2.3, "at 14° from [01−1]": 27, "at 10° from [1−1−1]": "over 50"}, "electron_density_of_states_mass_mₑ": 8.8, "effective_density_of_conduction_states_at_300_K_per_cm3": 6.5e+20, "conduction_bottom_at": "zone-boundary point k = (0.5, 0.5, 0)", "distance_to_the_next_conduction_band_eV": 1.89, "hole_mass_mₑ": 14, "hole_masses_by_direction_mₑ": {"along a": 4.8, "at 8° from the normal to the ac plane": "over 50", "at 7° from the normal to the ab plane": "over 50"}, "hole_density_of_states_mass_mₑ": 19, "effective_density_of_valence_states_at_300_K_per_cm3": 2.1e+21, "valence_top_at": "zone-boundary point k = (0.5, 0, 0.5)", "distance_to_the_next_valence_band_eV": 0.02}, "structure": {"cell": {"a": 5.039, "b": 6.915, "c": 7.566, "alpha": 73.83, "beta": 84.11, "gamma": 71.35}, "sites": [["K", "2i", 0.312, 0.3082, 0.3014], ["Pd", "1a", 0, 0, 0], ["Se", "2i", 0.4063, 0.2641, 0.7915], ["O", "2i", 0.2359, 0.1892, 0.9907], ["O", "2i", 0.2856, 0.7364, 0.1391], ["O", "2i", 0.2543, 0.5105, 0.689], ["O", "2i", 0.4402, 0.1065, 0.6615]], "relaxed_in": "r²SCAN", "starting_structure": "a calculated one from the Open Quantum Materials Database"}, "ground_state": {"method": "r²SCAN", "program": "dft", "energy_above_hull_meV_per_atom": 0, "magnetic_order": "none"}, "notes_on_the_results": {"notes": ["Electrons, whose edge lies at the zone-boundary point k = (0.5, 0.5, 0): 2.28 mₑ at 2° from a, 27.4 at 14° from [01−1] and 130 at 10° from [1−1−1], with a harmonic mean of 6.21. Their density-of-states mass, with all bands and valleys, is 8.76 mₑ. At the edge's own wavevector, the next band lies 2.37 eV higher. Among the states within 0.1 eV of the edge, that vertical distance falls to about 1.89 eV.", "The valence band comes within 0.02 eV of its top at the zone-boundary point k = (0.5, 0.5, 0) too.", "Holes, whose edge lies at the zone-boundary point k = (0.5, 0, 0.5): 4.83 mₑ along a, 290 at 8° from the normal to the ac plane and 630 at 7° from the normal to the ab plane, with a harmonic mean of 14.1. Their band comes within 0.02 eV of that edge at the zone-boundary point k = (0.5, 0.5, 0), where the gap counts as direct. Their density-of-states mass, with all bands and valleys, is 18.8 mₑ. At the edge's own wavevector, the next band lies 0.15 eV lower. Among the states within 0.1 eV of the edge, that vertical distance falls to about 0.02 eV.", "The gap of these bands, 2.19 eV, is well under HSE06's with spin–orbit coupling, 3.79, so their edges may be other states than the real ones, or have other shapes.", "The remaining notes are on the crystal's structure and ground state.", "The crystal's relaxation moved far from the starting structure."], "on_the_method": {"known_error": "We have no test on bands as narrow as its electrons' and holes', whose masses depend strongly on the functional, and whose real carriers often hop as small polarons."}}, "run_times": {"this_property": ["r²SCAN single point with band energies, 4 runs (13 atoms, 48 k-points): from 5 s (bands at 122 k-points) to 19 s (bands at 320 k-points) on 16 vCPUs, summing to 50 s.", "BoltzTraP2, band interpolation and Boltzmann transport (13 atoms, 4 bands, 385 irreducible k-points): 6 s on 4 vCPUs (AMD EPYC).", "Together these used 14 vCPU-minutes."]}}